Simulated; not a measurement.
{"formula": "CoSbP", "space_group": "Pbca", "property": "Mössbauer parameters", "of": {"nucleus": "121Sb"}, "method": {"name": "r²SCAN", "program": "dft", "known_error": "In our tests its isomer shifts missed 16 measured ones by 0.5 mm/s on average, and its quadrupole couplings missed 83 measured ones of various elements, three of them Sb's, by 10% in the median."}, "notes": ["The parameters are for atoms at rest. Velocities are for the γ ray of 37.13 keV. The coupling is eQVzz, for the ground level's tabulated quadrupole moment Q of −543 mb (Stone, IAEA, INDC(NDS)-0833, 2021).", "The isomer shift is against InSb, from the density at the nucleus by a straight line that is fitted to the measured shifts of 16 sites. In our tests that line put InSb itself at +0.47 mm/s, and not at zero. How well it ranks similar crystals hasn't been tested.", "Spin–orbit coupling is left out, which can move the gradients at and beside Sb. In our tests it moved some heavy elements' by next to nothing, and Bi's in Bi₂Se₃ by over half.", "The remaining notes are on the crystal's structure and ground state.", "r²SCAN puts the magnetic metals Cr, Fe and Co too low in energy beside many of their compounds, so one that has been made can seem unstable, most of all where that element is among its competing phases."], "caution": "The crystal's structure or ground state is in some doubt; see the notes after the results.", "values": {"sites": {"Sb": {"isomer_shift_mm_per_s": -0.6, "quadrupole_coupling_mm_per_s": -4.3, "Vzz_1e21_V_per_m2": 9.81, "asymmetry": 0.5, "Vzz_axis": "at 24° to its shortest bond (to P)"}}}, "structure": {"cell": {"a": 5.939, "b": 5.973, "c": 10.941}, "sites": [["Co", "8c", 0.0149, 0.1168, 0.101], ["Sb", "8c", 0.1196, 0.0025, 0.3241], ["P", "8c", 0.1474, 0.7257, 0.5689]], "relaxed_in": "r²SCAN", "starting_structure": "a calculated one from the Alexandria database"}, "ground_state": {"method": "r²SCAN", "program": "dft", "energy_above_hull_meV_per_atom": 43, "magnetic_order": "none"}, "notes_on_the_results": {"notes": ["By Löwdin's projections, Sb's valence shell holds 1.69 s and 3.20 p electrons, of which the p orbital along the axis of Vzz holds 0.96 electrons, and the two across it 1.12 each on average. These counts move charge from anions to cations, so they compare only between sites with like neighbours, and to about 0.03 electron. In our tests an imbalance of under 0.2 electron followed the gradient poorly. In a few test crystals an s electron was worth about −19 mm/s of shift, and a p electron +1.", "The remaining notes are on the crystal's structure and ground state.", "Without spin–orbit coupling, a narrow gap in r²SCAN of a compound of Sb, Te, Hg or Tl can be too wide as well as too narrow."]}, "run_times": {"this_property": ["r²SCAN single point with electric field gradients (24 atoms, 100 k-points): 14 s on 16 vCPUs (Intel Xeon).", "r²SCAN single point (24 atoms, 100 k-points): 20 s on 16 vCPUs (Intel Xeon).", "Together these used 9.1 vCPU-minutes."]}}